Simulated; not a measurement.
{"formula": "Mg6NiAg2", "space_group": "P-62m", "property": "orbital make-up of the electronic states", "method": {"name": "r²SCAN, with Löwdin's projections of the states", "program": "our DFT code", "known_error": "In our tests on 61 crystals, our DFT code and VASP agreed within 0.05 eV on a centre and 1 point on a share nine times in ten, but another choice of orbitals often changes a share by 10 to 60% of itself, and typically moves a centre by 0.1 eV, or by 0.3 for an early metal's d and 0.7 for a metal's p."}, "notes": ["Our DFT code projects the states on free atoms' orbitals, made orthogonal by Löwdin's method, and our own script averages over energy, so counts and shares are approximate.", "A shell's centre is the mean energy of the middle 80% of its filled states, over all its element's atoms, and its marks are the means around their 10% and 90% points. Its count includes its share of the bonds, so a formally empty shell has one too.", "Energies are from the Fermi level, and states are counted down to −12 eV. A shell may have gaps between its marks, so its centre is a mean and needn't be a level. Weight in a distant band can pull a mark far out, and the centre too.", "Densities of states are of both spins, and are converged to about 5%, except beside narrow peaks and in dips. Those at the Fermi level are averaged over about 0.1 eV, so beside a steep edge they take in its tail."], "caution": "Some of these results are doubtful; see the notes after them.", "values": {"filled_shells": {"Ni 3d": {"electrons_per_atom": 9.2, "centre_eV": -1.48, "lower_mark_eV": -2.2, "upper_mark_eV": -0.9}, "Ag 4d": {"electrons_per_atom": 9.9, "centre_eV": -5.33, "lower_mark_eV": -5.7, "upper_mark_eV": -4.7}}, "states_at_the_fermi_level_per_eV_per_atom": 0.39, "mean_states_per_eV_per_atom_in_ranges_from_the_fermi_level": {"−1.5 to 0 eV": 0.66, "−0.3 to 0 eV": 0.44, "0 to 0.3 eV": 0.37, "0 to 1.5 eV": 0.3}, "shares_at_the_fermi_level_percent": {"Ni 3d": 15, "Ag 4d": 1, "the rest": 83}, "states_at_the_fermi_level_per_eV_per_atom_of_its_element": {"Ni 3d": 0.54, "Ag 4d": 0.024}}, "structure": {"cell": {"a": 7.78, "c": 3.184}, "sites": [["Mg", "3f", 0.3821, 0, 0], ["Mg", "3g", 0.7395, 0, 0.5], ["Ni", "1a", 0, 0, 0], ["Ag", "2d", "1/3", "2/3", 0.5]], "relaxed_in": "r²SCAN", "starting_structure": "a calculated one from the Alexandria database"}, "ground_state": {"method": "r²SCAN", "program": "our DFT code", "energy_above_hull_meV_per_atom": 35, "magnetic_order": "none"}, "notes_on_the_results": {"notes": ["Within 1.5 eV of the Fermi level the density of states, per eV and atom and averaged over about 0.1 eV, is highest (1.49) at the lower end of that range. Within 1.5 eV of the Fermi level it is lowest (0.24) at +0.80 eV.", "The rest of the states lies in shells that aren't named, such as most elements' outer s, or in no orbital, as between the atoms. At the Fermi level it is so large that the named shells are a poor description. Most metals' empty p shells aren't projected on, so their neighbours' counts and shares take in part of that weight."]}, "run_times": {"this_property": ["Our DFT code, r²SCAN single point with density of states (9 atoms, 396 k-points, 2,100-point k-mesh for the density of states): 22 s on 16 vCPUs (AMD EPYC)."]}}